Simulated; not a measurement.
{"formula": "AcInF6", "space_group": "Fm-3m", "property": "Bader charges", "method": {"name": "r²SCAN, with Bader's analysis of the density", "program": "our DFT code", "known_error": "In our tests on over 100 crystals, our DFT code's and VASP's mean charges of an element differed by 0.01 e in the median, and by about 0.3 e at most, in perchlorates, where our DFT code's match a calculation with all the electrons."}, "notes": ["A Bader charge is not an oxidation state: in a salt it's usually smaller, and in an alloy it also counts how the atoms share the space.", "Our own script averages the atoms' charges, and gives any maximum of the density on a bond between two like atoms of a non-metal or metalloid to those atoms.", "The values leave out spin–orbit coupling.", "The remaining notes are on the crystal's structure and ground state.", "The gap of a halide in r²SCAN is typically 25 to 35% too narrow, by our tests.", "With spin–orbit coupling a gap in r²SCAN is usually too narrow, so it needn't be nearer the real one than the gap without."], "structure": {"cell": {"a": 8.988}, "sites": [["In", "4a", 0, 0, 0], ["Ac", "4b", 0.5, 0.5, 0.5], ["F", "24e", 0.2311, 0, 0]], "relaxed_in": "r²SCAN", "starting_structure": "a calculated one from the Open Quantum Materials Database"}, "values": {"mean_charges_e": {"In": 2.24, "Ac": 2.53, "F": -0.79}, "mean_basin_volumes_Å3": {"In": 11.2, "Ac": 23.5, "F": 18.1}}, "ground_state": {"method": "r²SCAN", "program": "our DFT code", "energy_above_hull_meV_per_atom": 110, "magnetic_order": "none"}, "notes_on_the_results": {"notes": ["The basins leave out 21% of the cell, where the density is under 0.001 electrons per bohr³."]}, "run_times": {"this_property": ["Our DFT code, r²SCAN single point with Bader charges (8 atoms, 6×6×6 k-mesh): 9 s on 4 vCPUs (Intel Xeon)."]}}